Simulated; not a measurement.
{"formula": "YNiF5", "space_group": "C2/c", "property": "electronic permittivity and Born charges", "method": {"name": "HSE06 perturbation theory, with the ions held, on the structure from r²SCAN+U (U = 2.4 eV on Ni), in its magnetic order", "program": "dft", "known_error": "In our tests of HSE06 on 15 magnetic insulators, beside four in which it gave no value or didn't finish, the electronic permittivity was typically 6% from the measured one, and no crystal's mean error was much over 10%, except in two compounds of Eu, whose values were 20 and 51% too high."}, "notes": ["The indices and the reflectance, at normal incidence, hold well below the gap and above the vibrations, and the polarisability is by Clausius and Mossotti's relation. A single permittivity is a mean over directions, and the single index and the reflectance follow from the mean electronic permittivity. The principal indices are listed lowest first, and the birefringence is their spread.", "Tensors have x along a and y in the plane of a and b, and a Born tensor is that of the atom at its site's listed position, with a row for each direction of the field. An element's sites are numbered in the structure's order.", "The structure's stability wasn't tested in HSE06.", "The remaining notes are on the crystal's structure and ground state.", "In our tests on five chlorides and bromides, the gap in r²SCAN with a U was up to 1.5 eV too narrow. We have tested no fluoride, whose gap may be several eV too narrow.", "r²SCAN+U can choose the wrong magnetic order, or give one to a crystal that really has none."], "values": {"electronic_permittivity": 2.18, "refractive_index": 1.48, "principal_refractive_indices": [1.468, 1.47, 1.49], "birefringence": 0.022, "reflectance_below_the_gap": 0.037, "electronic_polarisability_Å3_per_formula_unit": 6.73, "electronic_permittivity_tensor": [[2.21, 0, 0.03], [0, 2.16, 0], [0.03, 0, 2.17]], "born_charges_e": [{"site": "Y", "mean": 3.63, "tensor": [[3.79, 0, 0.06], [0, 3.45, 0], [0.08, 0, 3.66]]}, {"site": "Ni", "mean": 2.21, "tensor": [[2.24, -0.19, 0.12], [-0.18, 2.29, 0.23], [0.11, 0.19, 2.09]]}, {"site": "F1", "mean": -1.12, "tensor": [[-0.74, 0, 0.33], [0, -1.3, 0], [0.34, 0, -1.32]]}, {"site": "F2", "mean": -1.19, "tensor": [[-0.76, -0.11, 0.3], [-0.08, -1.52, 0.19], [0.3, 0.21, -1.27]]}, {"site": "F3", "mean": -1.17, "tensor": [[-1.88, -0.14, -0.55], [-0.1, -0.7, -0.02], [-0.56, -0.04, -0.94]]}]}, "structure": {"cell": {"a": 8.955, "b": 6.537, "c": 7.511, "beta": 114.64}, "sites": [["Y", "4e", 0, 0.4449, 0.25], ["Ni", "4a", 0, 0, 0], ["F", "4e", 0, 0.1017, 0.25], ["F", "8f", 0.0104, 0.3099, 0.9655], ["F", "8f", 0.2398, 0.026, 0.6242]], "relaxed_in": "r²SCAN+U (U = 2.4 eV on Ni)", "starting_structure": "a calculated one from the Alexandria database"}, "ground_state": {"method": "r²SCAN+U", "program": "dft", "energy_above_hull_meV_per_atom": 69, "magnetic_order": "antiferromagnetic"}, "run_times": {"this_property": ["HSE06 single point (14 atoms, 16 k-points, spin-polarised): 14 s on 16 vCPUs (AMD EPYC).", "HSE06 DFPT permittivity and Born charges with their ground state (14 atoms, 16 k-points, further k-points of its own for the field's response, spin-polarised): 3.4 min on 16 vCPUs (AMD EPYC).", "Together these used 59 vCPU-minutes."]}}